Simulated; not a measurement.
{"material": "amorphous Ga₀.₆La₀.₄O₁.₅ on GaN", "family": "amorphous insulators on GaN and silicon carbide", "design": {"channel": "GaN", "host": "Ga", "guest": "La", "share": 0.4, "nitrogen": 0}, "what": "one periodic stack of amorphous Ga₀.₆La₀.₄O₁.₅ and GaN(0001), with two interfaces", "formula": "Ga148La18H18N120O78", "method": "Quenched from the melt with the learned potential PET-MAD, and partly relaxed in r²SCAN with the channel's inner planes held. The barriers use this stack's line-up, HSE06 edges for the channel, and dielectric-dependent PBE0 edges for the vibrating glass. The channel is two mirrored halves, whose backs are capped with hydrogen and face each other across a gap.", "check_against_measurements": {"summary": "Barriers for holes were compared with 18 photoemission values from three groups, mostly of simple oxides on GaN. A change of insulator within one group's values was 0.63 eV off, against 1.03 eV for predicting no change, but among the metal oxides alone it was hardly better than predicting no change. Barriers for electrons failed the same check (1.6 eV off, no better than no change), and oxynitrides, the interface's own dipole and the other properties are unchecked.", "properties": {"barrier for holes": {"bar": "missed, with an error in a change of 0.63 eV, where 0.5 was allowed and predicting no change gives 1.03", "least_change_taken_as_resolved": "0.65 eV"}}, "failed": {"barrier for electrons": "an error in a change of 1.63 eV, against a bar of 0.50 and 1.60 for predicting no change"}}, "known_limit": "Against 12 measured cases on GaN and SiC, ten of this method's conduction edges were within about 0.8 eV, as often high as low. MgO's was about 3 eV too low, and that of an oxide of Al and Ti 1.5 eV too high. So a change in the barrier for electrons between insulators was no better than predicting none.", "caveats": ["By our own rule, a cell is partly crystallised if its cations' strongest Bragg peak is over half a perfect crystal's. Glassy ones have 0.15 to 0.4 of it, and some lie between.", "The hybrid's gaps of these glasses can miss those of real films by about 2 eV either way. Silica's is 9.9 eV against a measured 8.9 (Afanas'ev and Stesmans, 2000), and MgO's barriers on GaN are 2.3 eV for holes and 0.1 for electrons, against a measured 1.2 and 2.8 (Supardan and colleagues, 2019)."], "against_photoemission": "This very pair wasn't compared. In the check's Ga₂O₃ on GaN, the insulator's conduction edge over the channel's valence edge is 0.38 eV below one group's measured value, and the barrier for holes is within 0.1 eV of one group's measured value. This design may miss by another amount.", "quench_ps": 14.1, "partly_crystallised": false, "strongest_bragg_peak_of_the_cations": 0.188, "barriers_ev": {"electrons": 1.204, "holes": 0.837}, "r2scan_gap_at_one_k_point_ev": 2.297, "largest_force_left_ev_angstrom": 0.066, "structure_from_learned_potential": {"lattice_angstrom": [[9.567, 5.524, 0.0], [-9.567, 5.524, 0.0], [0.0, 0.0, 46.966]], "sites_fractional": [["Ga", 0.0041, 0.5017, 0.5942], ["Ga", 0.1723, 0.8389, 0.5973], ["Ga", 0.008, 0.003, 0.5959], ["Ga", 0.1699, 0.3299, 0.5966], ["Ga", 0.3363, 0.6665, 0.5968], ["Ga", 0.3347, 0.165, 0.5979], ["Ga", 0.5007, 0.4961, 0.5986], ["Ga", 0.6754, 0.8324, 0.5974], ["Ga", 0.5052, 0.0015, 0.5963], ["Ga", 0.6653, 0.3327, 0.5953], ["Ga", 0.8396, 0.6635, 0.5974], ["Ga", 0.8398, 0.173, 0.5995], ["N", 0.1721, 0.6709, 0.5834], ["N", 0.3393, 0.0035, 0.5831], ["N", 0.1723, 0.1672, 0.583], ["N", 0.3355, 0.4984, 0.5841], ["N", 0.5066, 0.8327, 0.5843], ["N", 0.4985, 0.3312, 0.5836], ["N", 0.6685, 0.6618, 0.5845], ["N", 0.8391, 0.0057, 0.5848], ["N", 0.6739, 0.1688, 0.584], ["N", 0.8338, 0.4976, 0.5824], ["N", 0.0038, 0.8343, 0.5831], ["N", 0.0052, 0.3326, 0.5835], ["Ga", 0.1679, 0.6681, 0.5419], ["Ga", 0.3338, 0.0007, 0.5419], ["Ga", 0.1677, 0.1667, 0.5416], ["Ga", 0.3339, 0.4998, 0.5423], ["Ga", 0.501, 0.8331, 0.5423], ["Ga", 0.4992, 0.333, 0.542], ["Ga", 0.6667, 0.6655, 0.5426], ["Ga", 0.8339, 0.0013, 0.5425], ["Ga", 0.6682, 0.1669, 0.5422], ["Ga", 0.833, 0.5002, 0.5414], ["Ga", 0.0005, 0.8331, 0.5419], ["Ga", 0.0002, 0.3322, 0.5419], ["N", 0.0, 0.5, 0.5285], ["N", 0.1667, 0.8333, 0.5285], ["N", 0.0, 0.0, 0.5285], ["N", 0.1667, 0.3333, 0.5285], ["N", 0.3333, 0.6667, 0.5285], ["N", 0.3333, 0.1667, 0.5285], ["N", 0.5, 0.5, 0.5285], ["N", 0.6667, 0.8333, 0.5285], ["N", 0.5, 0.0, 0.5285], ["N", 0.6667, 0.3333, 0.5285], ["N", 0.8333, 0.6667, 0.5285], ["N", 0.8333, 0.1667, 0.5285], ["Ga", 0.0, 0.5, 0.4868], ["Ga", 0.1667, 0.8333, 0.4868], ["Ga", 0.0, 0.0, 0.4868], ["Ga", 0.1667, 0.3333, 0.4868], ["Ga", 0.3333, 0.6667, 0.4868], ["Ga", 0.3333, 0.1667, 0.4868], ["Ga", 0.5, 0.5, 0.4868], ["Ga", 0.6667, 0.8333, 0.4868], ["Ga", 0.5, 0.0, 0.4868], ["Ga", 0.6667, 0.3333, 0.4868], ["Ga", 0.8333, 0.6667, 0.4868], ["Ga", 0.8333, 0.1667, 0.4868], ["N", 0.1667, 0.6667, 0.4732], ["N", 0.3333, 1.0, 0.4732], ["N", 0.1667, 0.1667, 0.4732], ["N", 0.3333, 0.5, 0.4732], ["N", 0.5, 0.8333, 0.4732], ["N", 0.5, 0.3333, 0.4732], ["N", 0.6667, 0.6667, 0.4732], ["N", 0.8333, 1.0, 0.4732], ["N", 0.6667, 0.1667, 0.4732], ["N", 0.8333, 0.5, 0.4732], ["N", 0.0, 0.8333, 0.4732], ["N", 1.0, 0.3333, 0.4732], ["Ga", 0.1667, 0.6667, 0.4315], ["Ga", 0.3333, 1.0, 0.4315], ["Ga", 0.1667, 0.1667, 0.4315], ["Ga", 0.3333, 0.5, 0.4315], ["Ga", 0.5, 0.8333, 0.4315], ["Ga", 0.5, 0.3333, 0.4315], ["Ga", 0.6667, 0.6667, 0.4315], ["Ga", 0.8333, 1.0, 0.4315], ["Ga", 0.6667, 0.1667, 0.4315], ["Ga", 0.8333, 0.5, 0.4315], ["Ga", 0.0, 0.8333, 0.4315], ["Ga", 1.0, 0.3333, 0.4315], ["N", 0.0, 0.5, 0.4179], ["N", 0.1667, 0.8333, 0.4179], ["N", 0.0, 0.0, 0.4179], ["N", 0.1667, 0.3333, 0.4179], ["N", 0.3333, 0.6667, 0.4179], ["N", 0.3333, 0.1667, 0.4179], ["N", 0.5, 0.5, 0.4179], ["N", 0.6667, 0.8333, 0.4179], ["N", 0.5, 0.0, 0.4179], ["N", 0.6667, 0.3333, 0.4179], ["N", 0.8333, 0.6667, 0.4179], ["N", 0.8333, 0.1667, 0.4179], ["Ga", 0.0, 0.5, 0.3762], ["Ga", 0.1667, 0.8333, 0.3762], ["Ga", 0.0, 0.0, 0.3762], ["Ga", 0.1667, 0.3333, 0.3762], ["Ga", 0.3333, 0.6667, 0.3762], ["Ga", 0.3333, 0.1667, 0.3762], ["Ga", 0.5, 0.5, 0.3762], ["Ga", 0.6667, 0.8333, 0.3762], ["Ga", 0.5, 0.0, 0.3762], ["Ga", 0.6667, 0.3333, 0.3762], ["Ga", 0.8333, 0.6667, 0.3762], ["Ga", 0.8333, 0.1667, 0.3762], ["N", 0.1667, 0.6667, 0.3626], ["N", 0.3333, 1.0, 0.3626], ["N", 0.1667, 0.1667, 0.3626], ["N", 0.3333, 0.5, 0.3626], ["N", 0.5, 0.8333, 0.3626], ["N", 0.5, 0.3333, 0.3626], ["N", 0.6667, 0.6667, 0.3626], ["N", 0.8333, 1.0, 0.3626], ["N", 0.6667, 0.1667, 0.3626], ["N", 0.8333, 0.5, 0.3626], ["N", 0.0, 0.8333, 0.3626], ["N", 1.0, 0.3333, 0.3626], ["H", 0.3333, 1.0, 0.3409], ["H", 0.1667, 0.1667, 0.3409], ["H", 0.3333, 0.5, 0.3409], ["H", 0.5, 0.8333, 0.3409], ["H", 0.6667, 0.6667, 0.3409], ["H", 0.6667, 0.1667, 0.3409], ["H", 0.8333, 0.5, 0.3409], ["H", 0.0, 0.8333, 0.3409], ["H", 1.0, 0.3333, 0.3409], ["Ga", 0.9942, 0.4927, 0.0041], ["Ga", 0.1601, 0.8269, 0.0008], ["Ga", 0.9999, 0.9926, 0.0003], ["Ga", 0.16, 0.3231, 0.001], ["Ga", 0.3269, 0.6584, 0.0003], ["Ga", 0.3373, 0.1683, 0.9961], ["Ga", 0.4966, 0.4982, 0.0025], ["Ga", 0.6639, 0.8297, 0.9989], ["Ga", 0.4951, 0.9949, 0.9987], ["Ga", 0.6631, 0.3281, 0.0027], ["Ga", 0.8249, 0.6587, 0.0011], ["Ga", 0.8287, 0.1594, 0.0014], ["N", 0.1633, 0.6628, 0.014], ["N", 0.3287, 0.9966, 0.0115], ["N", 0.1681, 0.1599, 0.0128], ["N", 0.3253, 0.4931, 0.0144], ["N", 0.4946, 0.8272, 0.0125], ["N", 0.4971, 0.3303, 0.0139], ["N", 0.6628, 0.6661, 0.0144], ["N", 0.8326, 0.9947, 0.0131], ["N", 0.6615, 0.1587, 0.0142], ["N", 0.8287, 0.4955, 0.0152], ["N", 0.995, 0.8251, 0.0142], ["N", 0.9949, 0.3248, 0.0146], ["Ga", 0.1672, 0.6671, 0.0558], ["Ga", 0.3332, 0.0006, 0.0543], ["Ga", 0.1678, 0.1656, 0.0548], ["Ga", 0.3321, 0.4993, 0.0557], ["Ga", 0.4997, 0.8328, 0.0547], ["Ga", 0.4987, 0.3322, 0.0555], ["Ga", 0.6665, 0.6673, 0.0557], ["Ga", 0.8333, 0.9989, 0.0551], ["Ga", 0.6659, 0.1651, 0.0557], ["Ga", 0.8325, 0.5, 0.0564], ["Ga", 0.9995, 0.8324, 0.0556], ["Ga", 0.9997, 0.3316, 0.0561], ["N", 0.0, 0.5, 0.0689], ["N", 0.1667, 0.8333, 0.0689], ["N", 0.0, 0.0, 0.0689], ["N", 0.1667, 0.3333, 0.0689], ["N", 0.3333, 0.6667, 0.0689], ["N", 0.3333, 0.1667, 0.0689], ["N", 0.5, 0.5, 0.0689], ["N", 0.6667, 0.8333, 0.0689], ["N", 0.5, 0.0, 0.0689], ["N", 0.6667, 0.3333, 0.0689], ["N", 0.8333, 0.6667, 0.0689], ["N", 0.8333, 0.1667, 0.0689], ["Ga", 0.0, 0.5, 0.1106], ["Ga", 0.1667, 0.8333, 0.1106], ["Ga", 0.0, 0.0, 0.1106], ["Ga", 0.1667, 0.3333, 0.1106], ["Ga", 0.3333, 0.6667, 0.1106], ["Ga", 0.3333, 0.1667, 0.1106], ["Ga", 0.5, 0.5, 0.1106], ["Ga", 0.6667, 0.8333, 0.1106], ["Ga", 0.5, 0.0, 0.1106], ["Ga", 0.6667, 0.3333, 0.1106], ["Ga", 0.8333, 0.6667, 0.1106], ["Ga", 0.8333, 0.1667, 0.1106], ["N", 0.1667, 0.6667, 0.1242], ["N", 0.3333, 1.0, 0.1242], ["N", 0.1667, 0.1667, 0.1242], ["N", 0.3333, 0.5, 0.1242], ["N", 0.5, 0.8333, 0.1242], ["N", 0.5, 0.3333, 0.1242], ["N", 0.6667, 0.6667, 0.1242], ["N", 0.8333, 1.0, 0.1242], ["N", 0.6667, 0.1667, 0.1242], ["N", 0.8333, 0.5, 0.1242], ["N", 0.0, 0.8333, 0.1242], ["N", 1.0, 0.3333, 0.1242], ["Ga", 0.1667, 0.6667, 0.1659], ["Ga", 0.3333, 1.0, 0.1659], ["Ga", 0.1667, 0.1667, 0.1659], ["Ga", 0.3333, 0.5, 0.1659], ["Ga", 0.5, 0.8333, 0.1659], ["Ga", 0.5, 0.3333, 0.1659], ["Ga", 0.6667, 0.6667, 0.1659], ["Ga", 0.8333, 1.0, 0.1659], ["Ga", 0.6667, 0.1667, 0.1659], ["Ga", 0.8333, 0.5, 0.1659], ["Ga", 0.0, 0.8333, 0.1659], ["Ga", 1.0, 0.3333, 0.1659], ["N", 0.0, 0.5, 0.1795], ["N", 0.1667, 0.8333, 0.1795], ["N", 0.0, 0.0, 0.1795], ["N", 0.1667, 0.3333, 0.1795], ["N", 0.3333, 0.6667, 0.1795], ["N", 0.3333, 0.1667, 0.1795], ["N", 0.5, 0.5, 0.1795], ["N", 0.6667, 0.8333, 0.1795], ["N", 0.5, 0.0, 0.1795], ["N", 0.6667, 0.3333, 0.1795], ["N", 0.8333, 0.6667, 0.1795], ["N", 0.8333, 0.1667, 0.1795], ["Ga", 0.0, 0.5, 0.2212], ["Ga", 0.1667, 0.8333, 0.2212], ["Ga", 0.0, 0.0, 0.2212], ["Ga", 0.1667, 0.3333, 0.2212], ["Ga", 0.3333, 0.6667, 0.2212], ["Ga", 0.3333, 0.1667, 0.2212], ["Ga", 0.5, 0.5, 0.2212], ["Ga", 0.6667, 0.8333, 0.2212], ["Ga", 0.5, 0.0, 0.2212], ["Ga", 0.6667, 0.3333, 0.2212], ["Ga", 0.8333, 0.6667, 0.2212], ["Ga", 0.8333, 0.1667, 0.2212], ["N", 0.1667, 0.6667, 0.2348], ["N", 0.3333, 1.0, 0.2348], ["N", 0.1667, 0.1667, 0.2348], ["N", 0.3333, 0.5, 0.2348], ["N", 0.5, 0.8333, 0.2348], ["N", 0.5, 0.3333, 0.2348], ["N", 0.6667, 0.6667, 0.2348], ["N", 0.8333, 1.0, 0.2348], ["N", 0.6667, 0.1667, 0.2348], ["N", 0.8333, 0.5, 0.2348], ["N", 0.0, 0.8333, 0.2348], ["N", 1.0, 0.3333, 0.2348], ["H", 0.3333, 1.0, 0.2565], ["H", 0.1667, 0.1667, 0.2565], ["H", 0.3333, 0.5, 0.2565], ["H", 0.5, 0.8333, 0.2565], ["H", 0.6667, 0.6667, 0.2565], ["H", 0.6667, 0.1667, 0.2565], ["H", 0.8333, 0.5, 0.2565], ["H", 0.0, 0.8333, 0.2565], ["H", 1.0, 0.3333, 0.2565], ["Ga", 0.3988, 0.869, 0.8677], ["O", 0.4314, 0.5855, 0.6877], ["O", 0.7198, 0.104, 0.793], ["O", 0.0646, 0.3294, 0.9015], ["O", 0.1728, 0.3836, 0.7333], ["La", 0.313, 0.9677, 0.9216], ["O", 0.0622, 0.3956, 0.8428], ["La", 0.2429, 0.5601, 0.884], ["O", 0.6981, 0.3902, 0.7905], ["O", 0.7077, 0.8344, 0.6364], ["La", 0.8653, 0.5603, 0.8862], ["Ga", 0.3504, 0.1399, 0.708], ["O", 0.5999, 0.8405, 0.7602], ["O", 0.3706, 0.4857, 0.9121], ["La", 0.0821, 0.9511, 0.8578], ["O", 0.6682, 0.85, 0.9592], ["Ga", 0.8241, 0.3742, 0.6495], ["O", 0.3376, 0.6514, 0.6362], ["O", 0.2344, 0.1818, 0.8397], ["O", 0.3183, 0.2819, 0.6898], ["O", 0.3905, 0.8146, 0.9049], ["O", 0.2843, 0.6184, 0.9605], ["O", 0.0137, 0.143, 0.6838], ["O", 0.0846, 0.6225, 0.9095], ["O", 0.4714, 0.4923, 0.738], ["O", 0.3513, 0.8649, 0.682], ["O", 0.1788, 0.0087, 0.6904], ["Ga", 0.162, 0.1299, 0.6619], ["Ga", 0.3142, 0.4659, 0.9486], ["Ga", 0.5444, 0.3005, 0.9376], ["La", 0.1571, 0.7248, 0.8134], ["O", 0.6071, 0.4491, 0.9131], ["O", 0.9202, 0.0759, 0.8712], ["Ga", 0.4281, 0.7576, 0.7775], ["La", 0.8629, 0.3387, 0.8086], ["O", 0.4254, 0.606, 0.7965], ["Ga", 0.7971, 0.5602, 0.7725], ["O", 0.8124, 0.6619, 0.9622], ["O", 0.7459, 0.2903, 0.7346], ["La", 0.6607, 0.6636, 0.7107], ["O", 0.0145, 0.9742, 0.9613], ["Ga", 0.3233, 0.4932, 0.6539], ["O", 0.7102, 0.0437, 0.9071], ["Ga", 0.6496, 0.9932, 0.9438], ["O", 0.3221, 0.7131, 0.845], ["Ga", 0.5087, 0.527, 0.7749], ["O", 0.9658, 0.5782, 0.7822], ["O", 0.6915, 0.9242, 0.7033], ["La", 0.0645, 0.5351, 0.7401], ["Ga", 0.8362, 0.3289, 0.9478], ["O", 0.3659, 0.4713, 0.8543], ["Ga", 0.7314, 0.9443, 0.8652], ["O", 0.6809, 0.3278, 0.9636], ["Ga", 0.5695, 0.3466, 0.8182], ["La", 0.3873, 0.3014, 0.879], ["O", 0.8195, 0.1597, 0.9607], ["Ga", 0.6796, 0.183, 0.8916], ["O", 0.4361, 0.3658, 0.7969], ["O", 0.5185, 0.1723, 0.906], ["O", 0.9419, 0.9106, 0.7364], ["O", 0.132, 0.792, 0.9598], ["Ga", 0.3234, 0.4288, 0.7115], ["La", 0.2915, 0.097, 0.7881], ["O", 0.1591, 0.4569, 0.6774], ["O", 0.9856, 0.4786, 0.9645], ["La", 0.129, 0.6705, 0.6665], ["Ga", 0.5061, 0.3298, 0.6596], ["O", 0.7887, 0.5693, 0.7338], ["Ga", 0.0312, 0.8565, 0.7102], ["O", 0.4651, 0.4585, 0.6381], ["O", 0.8762, 0.1106, 0.7417], ["O", 0.4962, 0.1588, 0.822], ["O", 0.1933, 0.1007, 0.9023], ["O", 0.8559, 0.2193, 0.6407], ["Ga", 0.1311, 0.6274, 0.9458], ["O", 0.1602, 0.3102, 0.9615], ["O", 0.9164, 0.7849, 0.9086], ["La", 0.0238, 0.1289, 0.9241], ["O", 0.2492, 0.6776, 0.7652], ["Ga", 0.3636, 0.0022, 0.6556], ["O", 0.3916, 0.1063, 0.7427], ["O", 0.106, 0.1506, 0.7809], ["O", 0.4985, 0.993, 0.9592], ["O", 0.0207, 0.0042, 0.6357], ["La", 0.5837, 0.6442, 0.8378], ["Ga", 0.9684, 0.8024, 0.9458], ["La", 0.6239, 0.0665, 0.7416], ["O", 0.8793, 0.8334, 0.6864], ["O", 0.7884, 0.2548, 0.8591], ["O", 0.9921, 0.4973, 0.6327], ["O", 0.6232, 0.4528, 0.8503], ["Ga", 0.9564, 0.2615, 0.8697], ["O", 0.5834, 0.983, 0.8539], ["Ga", 0.7412, 0.4137, 0.71], ["O", 0.0705, 0.7185, 0.7124], ["La", 0.2185, 0.36, 0.8148], ["O", 0.2852, 0.9466, 0.8697], ["O", 0.6231, 0.4504, 0.6885], ["La", 0.8262, 0.9309, 0.7817], ["La", 0.533, 0.8466, 0.6652], ["O", 0.5109, 0.0058, 0.635], ["O", 0.6564, 0.3397, 0.6352], ["O", 0.4799, 0.1622, 0.6804], ["Ga", 0.0233, 0.2895, 0.662], ["O", 0.3289, 0.1583, 0.6388], ["O", 0.8828, 0.4335, 0.6856], ["Ga", 0.8697, 0.8343, 0.6477], ["O", 0.8109, 0.345, 0.9111], ["O", 0.0334, 0.3599, 0.7804], ["Ga", 0.0502, 0.2381, 0.7554], ["O", 0.6444, 0.7661, 0.8807], ["La", 0.6324, 0.6633, 0.9256], ["Ga", 0.8824, 0.007, 0.7093], ["O", 0.1243, 0.9093, 0.8097], ["O", 0.3783, 0.1841, 0.957], ["O", 0.1717, 0.3068, 0.6372], ["O", 0.7608, 0.8838, 0.8285], ["O", 0.6994, 0.6495, 0.7843], ["O", 0.485, 0.5124, 0.9641], ["O", 0.2009, 0.8619, 0.6358], ["Ga", 0.566, 0.0386, 0.8167], ["O", 0.4193, 0.9057, 0.7956], ["O", 0.8692, 0.6791, 0.6358], ["O", 0.9937, 0.686, 0.8502]]}, "structure_after_r2scan": {"lattice_angstrom": [[9.567, 5.524, 0.0], [-9.567, 5.524, 0.0], [0.0, 0.0, 46.966]], "sites_fractional": [["Ga", 0.0029, 0.5034, 0.5944], ["Ga", 0.1717, 0.84, 0.5973], ["Ga", 0.0065, 0.0038, 0.5961], ["Ga", 0.1687, 0.3309, 0.5969], ["Ga", 0.3355, 0.6678, 0.5969], ["Ga", 0.333, 0.166, 0.5981], ["Ga", 0.4993, 0.4976, 0.5989], ["Ga", 0.6735, 0.8339, 0.5973], ["Ga", 0.5041, 0.0031, 0.5963], ["Ga", 0.6638, 0.3344, 0.5958], ["Ga", 0.8385, 0.6651, 0.5975], ["Ga", 0.8385, 0.1749, 0.5997], ["N", 0.1713, 0.6719, 0.5833], ["N", 0.3385, 0.0051, 0.583], ["N", 0.1709, 0.1683, 0.583], ["N", 0.3344, 0.4994, 0.584], ["N", 0.5053, 0.8343, 0.5841], ["N", 0.4972, 0.3325, 0.5837], ["N", 0.6672, 0.6631, 0.5844], ["N", 0.838, 0.0073, 0.5848], ["N", 0.673, 0.1709, 0.584], ["N", 0.8324, 0.4987, 0.5824], ["N", 0.0033, 0.8357, 0.583], ["N", 0.0045, 0.3343, 0.5836], ["Ga", 0.1679, 0.6682, 0.542], ["Ga", 0.3338, 0.0009, 0.542], ["Ga", 0.1676, 0.1668, 0.5418], ["Ga", 0.3337, 0.4998, 0.5424], ["Ga", 0.5008, 0.8334, 0.5424], ["Ga", 0.499, 0.3332, 0.5423], ["Ga", 0.6665, 0.6655, 0.5427], ["Ga", 0.834, 0.0017, 0.5427], ["Ga", 0.6682, 0.1673, 0.5424], ["Ga", 0.8328, 0.5002, 0.5416], ["Ga", 0.0005, 0.8334, 0.542], ["Ga", 0.0003, 0.3325, 0.5422], ["N", 0.0, 0.5, 0.5285], ["N", 0.1667, 0.8333, 0.5285], ["N", 0.0, 0.0, 0.5285], ["N", 0.1667, 0.3333, 0.5285], ["N", 0.3333, 0.6667, 0.5285], ["N", 0.3333, 0.1667, 0.5285], ["N", 0.5, 0.5, 0.5285], ["N", 0.6667, 0.8333, 0.5285], ["N", 0.5, 0.0, 0.5285], ["N", 0.6667, 0.3333, 0.5285], ["N", 0.8333, 0.6667, 0.5285], ["N", 0.8333, 0.1667, 0.5285], ["Ga", 0.0, 0.5, 0.4868], ["Ga", 0.1667, 0.8333, 0.4868], ["Ga", 0.0, 0.0, 0.4868], ["Ga", 0.1667, 0.3333, 0.4868], ["Ga", 0.3333, 0.6667, 0.4868], ["Ga", 0.3333, 0.1667, 0.4868], ["Ga", 0.5, 0.5, 0.4868], ["Ga", 0.6667, 0.8333, 0.4868], ["Ga", 0.5, 0.0, 0.4868], ["Ga", 0.6667, 0.3333, 0.4868], ["Ga", 0.8333, 0.6667, 0.4868], ["Ga", 0.8333, 0.1667, 0.4868], ["N", 0.1667, 0.6667, 0.4732], ["N", 0.3333, 1.0, 0.4732], ["N", 0.1667, 0.1667, 0.4732], ["N", 0.3333, 0.5, 0.4732], ["N", 0.5, 0.8333, 0.4732], ["N", 0.5, 0.3333, 0.4732], ["N", 0.6667, 0.6667, 0.4732], ["N", 0.8333, 1.0, 0.4732], ["N", 0.6667, 0.1667, 0.4732], ["N", 0.8333, 0.5, 0.4732], ["N", 0.0, 0.8333, 0.4732], ["N", 1.0, 0.3333, 0.4732], ["Ga", 0.1667, 0.6667, 0.4315], ["Ga", 0.3333, 1.0, 0.4315], ["Ga", 0.1667, 0.1667, 0.4315], ["Ga", 0.3333, 0.5, 0.4315], ["Ga", 0.5, 0.8333, 0.4315], ["Ga", 0.5, 0.3333, 0.4315], ["Ga", 0.6667, 0.6667, 0.4315], ["Ga", 0.8333, 1.0, 0.4315], ["Ga", 0.6667, 0.1667, 0.4315], ["Ga", 0.8333, 0.5, 0.4315], ["Ga", 0.0, 0.8333, 0.4315], ["Ga", 1.0, 0.3333, 0.4315], ["N", 0.0, 0.5, 0.4179], ["N", 0.1667, 0.8333, 0.4179], ["N", 0.0, 0.0, 0.4179], ["N", 0.1667, 0.3333, 0.4179], ["N", 0.3333, 0.6667, 0.4179], ["N", 0.3333, 0.1667, 0.4179], ["N", 0.5, 0.5, 0.4179], ["N", 0.6667, 0.8333, 0.4179], ["N", 0.5, 0.0, 0.4179], ["N", 0.6667, 0.3333, 0.4179], ["N", 0.8333, 0.6667, 0.4179], ["N", 0.8333, 0.1667, 0.4179], ["Ga", 0.0, 0.5, 0.3762], ["Ga", 0.1667, 0.8333, 0.3762], ["Ga", 0.0, 0.0, 0.3762], ["Ga", 0.1667, 0.3333, 0.3762], ["Ga", 0.3333, 0.6667, 0.3762], ["Ga", 0.3333, 0.1667, 0.3762], ["Ga", 0.5, 0.5, 0.3762], ["Ga", 0.6667, 0.8333, 0.3762], ["Ga", 0.5, 0.0, 0.3762], ["Ga", 0.6667, 0.3333, 0.3762], ["Ga", 0.8333, 0.6667, 0.3762], ["Ga", 0.8333, 0.1667, 0.3762], ["N", 0.1667, 0.6667, 0.3626], ["N", 0.3333, 1.0, 0.3626], ["N", 0.1667, 0.1667, 0.3626], ["N", 0.3333, 0.5, 0.3626], ["N", 0.5, 0.8333, 0.3626], ["N", 0.5, 0.3333, 0.3626], ["N", 0.6667, 0.6667, 0.3626], ["N", 0.8333, 1.0, 0.3626], ["N", 0.6667, 0.1667, 0.3626], ["N", 0.8333, 0.5, 0.3626], ["N", 0.0, 0.8333, 0.3626], ["N", 1.0, 0.3333, 0.3626], ["H", 0.3333, 1.0, 0.3409], ["H", 0.1667, 0.1667, 0.3409], ["H", 0.3333, 0.5, 0.3409], ["H", 0.5, 0.8333, 0.3409], ["H", 0.6667, 0.6667, 0.3409], ["H", 0.6667, 0.1667, 0.3409], ["H", 0.8333, 0.5, 0.3409], ["H", 0.0, 0.8333, 0.3409], ["H", 1.0, 0.3333, 0.3409], ["Ga", 0.9957, 0.4959, 0.0038], ["Ga", 0.161, 0.8305, 0.0006], ["Ga", 0.001, 0.9962, 0.0], ["Ga", 0.1613, 0.3264, 0.0005], ["Ga", 0.3278, 0.6618, 0.0001], ["Ga", 0.3387, 0.1719, 0.996], ["Ga", 0.4974, 0.5015, 0.0022], ["Ga", 0.6649, 0.8329, 0.9986], ["Ga", 0.4958, 0.998, 0.9985], ["Ga", 0.6642, 0.3309, 0.0024], ["Ga", 0.8259, 0.6617, 0.0009], ["Ga", 0.8297, 0.1627, 0.001], ["N", 0.1642, 0.666, 0.0141], ["N", 0.3297, 0.9998, 0.0118], ["N", 0.1693, 0.1633, 0.0128], ["N", 0.326, 0.4962, 0.0145], ["N", 0.4957, 0.8301, 0.0126], ["N", 0.4987, 0.3338, 0.0139], ["N", 0.664, 0.6692, 0.0144], ["N", 0.8336, 0.998, 0.0131], ["N", 0.6626, 0.1617, 0.0142], ["N", 0.83, 0.4983, 0.0151], ["N", 0.996, 0.8285, 0.0143], ["N", 0.9962, 0.3279, 0.0145], ["Ga", 0.1673, 0.6675, 0.0557], ["Ga", 0.3333, 0.0009, 0.0542], ["Ga", 0.1679, 0.1661, 0.0546], ["Ga", 0.332, 0.4996, 0.0556], ["Ga", 0.4998, 0.8331, 0.0545], ["Ga", 0.4989, 0.3327, 0.0553], ["Ga", 0.6666, 0.6677, 0.0555], ["Ga", 0.8334, 0.9993, 0.0549], ["Ga", 0.6659, 0.1654, 0.0555], ["Ga", 0.8325, 0.5003, 0.0561], ["Ga", 0.9995, 0.8328, 0.0554], ["Ga", 0.9998, 0.3319, 0.0558], ["N", 0.0, 0.5, 0.0689], ["N", 0.1667, 0.8333, 0.0689], ["N", 0.0, 0.0, 0.0689], ["N", 0.1667, 0.3333, 0.0689], ["N", 0.3333, 0.6667, 0.0689], ["N", 0.3333, 0.1667, 0.0689], ["N", 0.5, 0.5, 0.0689], ["N", 0.6667, 0.8333, 0.0689], ["N", 0.5, 0.0, 0.0689], ["N", 0.6667, 0.3333, 0.0689], ["N", 0.8333, 0.6667, 0.0689], ["N", 0.8333, 0.1667, 0.0689], ["Ga", 0.0, 0.5, 0.1106], ["Ga", 0.1667, 0.8333, 0.1106], ["Ga", 0.0, 0.0, 0.1106], ["Ga", 0.1667, 0.3333, 0.1106], ["Ga", 0.3333, 0.6667, 0.1106], ["Ga", 0.3333, 0.1667, 0.1106], ["Ga", 0.5, 0.5, 0.1106], ["Ga", 0.6667, 0.8333, 0.1106], ["Ga", 0.5, 0.0, 0.1106], ["Ga", 0.6667, 0.3333, 0.1106], ["Ga", 0.8333, 0.6667, 0.1106], ["Ga", 0.8333, 0.1667, 0.1106], ["N", 0.1667, 0.6667, 0.1242], ["N", 0.3333, 1.0, 0.1242], ["N", 0.1667, 0.1667, 0.1242], ["N", 0.3333, 0.5, 0.1242], ["N", 0.5, 0.8333, 0.1242], ["N", 0.5, 0.3333, 0.1242], ["N", 0.6667, 0.6667, 0.1242], ["N", 0.8333, 1.0, 0.1242], ["N", 0.6667, 0.1667, 0.1242], ["N", 0.8333, 0.5, 0.1242], ["N", 0.0, 0.8333, 0.1242], ["N", 1.0, 0.3333, 0.1242], ["Ga", 0.1667, 0.6667, 0.1659], ["Ga", 0.3333, 1.0, 0.1659], ["Ga", 0.1667, 0.1667, 0.1659], ["Ga", 0.3333, 0.5, 0.1659], ["Ga", 0.5, 0.8333, 0.1659], ["Ga", 0.5, 0.3333, 0.1659], ["Ga", 0.6667, 0.6667, 0.1659], ["Ga", 0.8333, 1.0, 0.1659], ["Ga", 0.6667, 0.1667, 0.1659], ["Ga", 0.8333, 0.5, 0.1659], ["Ga", 0.0, 0.8333, 0.1659], ["Ga", 1.0, 0.3333, 0.1659], ["N", 0.0, 0.5, 0.1795], ["N", 0.1667, 0.8333, 0.1795], ["N", 0.0, 0.0, 0.1795], ["N", 0.1667, 0.3333, 0.1795], ["N", 0.3333, 0.6667, 0.1795], ["N", 0.3333, 0.1667, 0.1795], ["N", 0.5, 0.5, 0.1795], ["N", 0.6667, 0.8333, 0.1795], ["N", 0.5, 0.0, 0.1795], ["N", 0.6667, 0.3333, 0.1795], ["N", 0.8333, 0.6667, 0.1795], ["N", 0.8333, 0.1667, 0.1795], ["Ga", 0.0, 0.5, 0.2212], ["Ga", 0.1667, 0.8333, 0.2212], ["Ga", 0.0, 0.0, 0.2212], ["Ga", 0.1667, 0.3333, 0.2212], ["Ga", 0.3333, 0.6667, 0.2212], ["Ga", 0.3333, 0.1667, 0.2212], ["Ga", 0.5, 0.5, 0.2212], ["Ga", 0.6667, 0.8333, 0.2212], ["Ga", 0.5, 0.0, 0.2212], ["Ga", 0.6667, 0.3333, 0.2212], ["Ga", 0.8333, 0.6667, 0.2212], ["Ga", 0.8333, 0.1667, 0.2212], ["N", 0.1667, 0.6667, 0.2348], ["N", 0.3333, 1.0, 0.2348], ["N", 0.1667, 0.1667, 0.2348], ["N", 0.3333, 0.5, 0.2348], ["N", 0.5, 0.8333, 0.2348], ["N", 0.5, 0.3333, 0.2348], ["N", 0.6667, 0.6667, 0.2348], ["N", 0.8333, 1.0, 0.2348], ["N", 0.6667, 0.1667, 0.2348], ["N", 0.8333, 0.5, 0.2348], ["N", 0.0, 0.8333, 0.2348], ["N", 1.0, 0.3333, 0.2348], ["H", 0.3333, 1.0, 0.2565], ["H", 0.1667, 0.1667, 0.2565], ["H", 0.3333, 0.5, 0.2565], ["H", 0.5, 0.8333, 0.2565], ["H", 0.6667, 0.6667, 0.2565], ["H", 0.6667, 0.1667, 0.2565], ["H", 0.8333, 0.5, 0.2565], ["H", 0.0, 0.8333, 0.2565], ["H", 1.0, 0.3333, 0.2565], ["Ga", 0.3974, 0.8795, 0.8677], ["O", 0.4306, 0.5902, 0.688], ["O", 0.7184, 0.1121, 0.7935], ["O", 0.0664, 0.338, 0.9015], ["O", 0.1704, 0.3902, 0.7324], ["La", 0.3085, 0.9759, 0.9212], ["O", 0.0612, 0.408, 0.843], ["La", 0.242, 0.5706, 0.8841], ["O", 0.6974, 0.4017, 0.7914], ["O", 0.7029, 0.8371, 0.6362], ["La", 0.862, 0.5671, 0.8858], ["Ga", 0.3462, 0.1421, 0.708], ["O", 0.5969, 0.8476, 0.7598], ["O", 0.3726, 0.4985, 0.9121], ["La", 0.0796, 0.9611, 0.8574], ["O", 0.6694, 0.8563, 0.9591], ["Ga", 0.8223, 0.3801, 0.65], ["O", 0.3379, 0.655, 0.6361], ["O", 0.232, 0.1911, 0.8401], ["O", 0.3174, 0.2869, 0.6898], ["O", 0.3879, 0.8249, 0.905], ["O", 0.2841, 0.6249, 0.9606], ["O", 0.011, 0.1476, 0.6835], ["O", 0.0819, 0.6292, 0.9097], ["O", 0.4693, 0.4952, 0.7387], ["O", 0.3505, 0.8713, 0.682], ["O", 0.1738, 0.0127, 0.6905], ["Ga", 0.1586, 0.1329, 0.6619], ["Ga", 0.314, 0.473, 0.9483], ["Ga", 0.5463, 0.3056, 0.9375], ["La", 0.1539, 0.7326, 0.8135], ["O", 0.6071, 0.4554, 0.9137], ["O", 0.9191, 0.0865, 0.8709], ["Ga", 0.4259, 0.768, 0.7776], ["La", 0.8612, 0.3473, 0.8085], ["O", 0.4226, 0.6152, 0.7964], ["Ga", 0.7951, 0.5691, 0.7728], ["O", 0.8131, 0.6671, 0.9623], ["O", 0.7453, 0.3014, 0.7356], ["La", 0.6592, 0.6722, 0.7122], ["O", 0.0148, 0.9802, 0.9612], ["Ga", 0.3217, 0.4973, 0.6544], ["O", 0.7103, 0.051, 0.9072], ["Ga", 0.6483, 0.9982, 0.9436], ["O", 0.3222, 0.7235, 0.8451], ["Ga", 0.5069, 0.5357, 0.7755], ["O", 0.9638, 0.5865, 0.7822], ["O", 0.6906, 0.9364, 0.703], ["La", 0.0614, 0.5417, 0.7407], ["Ga", 0.8388, 0.3346, 0.9474], ["O", 0.3632, 0.4811, 0.8545], ["Ga", 0.7306, 0.9533, 0.8653], ["O", 0.683, 0.3324, 0.9634], ["Ga", 0.5689, 0.3567, 0.8191], ["La", 0.3851, 0.3116, 0.8791], ["O", 0.8201, 0.1648, 0.9606], ["Ga", 0.6781, 0.1887, 0.8912], ["O", 0.4359, 0.3762, 0.7979], ["O", 0.5174, 0.1787, 0.906], ["O", 0.9339, 0.9144, 0.7362], ["O", 0.1322, 0.7983, 0.96], ["Ga", 0.3243, 0.4334, 0.712], ["La", 0.2935, 0.1065, 0.7886], ["O", 0.1562, 0.4634, 0.6767], ["O", 0.9869, 0.4842, 0.9644], ["La", 0.1274, 0.6747, 0.667], ["Ga", 0.5046, 0.3356, 0.6604], ["O", 0.7885, 0.5787, 0.7341], ["Ga", 0.024, 0.8601, 0.7102], ["O", 0.462, 0.4608, 0.6381], ["O", 0.8772, 0.1213, 0.7419], ["O", 0.4965, 0.1692, 0.8228], ["O", 0.1905, 0.1088, 0.9027], ["O", 0.856, 0.2262, 0.6403], ["Ga", 0.1317, 0.6348, 0.9458], ["O", 0.1607, 0.3162, 0.9612], ["O", 0.9145, 0.7915, 0.9088], ["La", 0.02, 0.1348, 0.9238], ["O", 0.2475, 0.6879, 0.765], ["Ga", 0.3631, 0.0073, 0.6554], ["O", 0.389, 0.1112, 0.7428], ["O", 0.1104, 0.1612, 0.7805], ["O", 0.498, 0.9981, 0.9593], ["O", 0.0174, 0.0054, 0.6357], ["La", 0.5794, 0.6537, 0.8379], ["Ga", 0.9677, 0.808, 0.9457], ["La", 0.6227, 0.0765, 0.7416], ["O", 0.8729, 0.8368, 0.6863], ["O", 0.7874, 0.2639, 0.859], ["O", 0.989, 0.5037, 0.6326], ["O", 0.6206, 0.4639, 0.8511], ["Ga", 0.9561, 0.273, 0.8699], ["O", 0.5823, 0.9922, 0.8542], ["Ga", 0.7397, 0.4223, 0.7104], ["O", 0.0665, 0.7243, 0.7119], ["La", 0.2169, 0.3693, 0.8151], ["O", 0.2825, 0.9554, 0.8698], ["O", 0.6218, 0.4583, 0.6888], ["La", 0.8222, 0.9386, 0.7817], ["La", 0.5307, 0.8498, 0.6657], ["O", 0.51, 0.0096, 0.6348], ["O", 0.6545, 0.3448, 0.6355], ["O", 0.4768, 0.1668, 0.6805], ["Ga", 0.0219, 0.2946, 0.662], ["O", 0.3249, 0.1593, 0.6386], ["O", 0.8801, 0.4386, 0.686], ["Ga", 0.8643, 0.8366, 0.6478], ["O", 0.8106, 0.3501, 0.9108], ["O", 0.035, 0.3697, 0.7807], ["Ga", 0.0518, 0.2479, 0.7556], ["O", 0.6463, 0.7756, 0.8811], ["La", 0.6325, 0.6696, 0.9255], ["Ga", 0.8805, 0.0167, 0.7096], ["O", 0.1221, 0.9181, 0.8097], ["O", 0.3802, 0.1913, 0.9572], ["O", 0.1692, 0.3088, 0.6372], ["O", 0.759, 0.8925, 0.8287], ["O", 0.6977, 0.6601, 0.7839], ["O", 0.484, 0.5192, 0.9642], ["O", 0.2016, 0.8636, 0.6355], ["Ga", 0.5645, 0.048, 0.8171], ["O", 0.4176, 0.9163, 0.7959], ["O", 0.8658, 0.6825, 0.6357], ["O", 0.9874, 0.6907, 0.8498]]}, "definitions": "The barrier for holes is the channel's valence edge less the insulator's, and that for electrons is the insulator's conduction edge less the channel's. By our own rule, the glass's valence edge passes over one filled level for every 20 anions, which in oxides usually puts it 0.2 to 0.7 eV under the highest, and with nitrogen can put it further. Its conduction edge passes over up to as many empty levels that are spread over fewer than ten atoms.", "run_times": ["r²SCAN and HSE06 on the channel's crystal (4 atoms): 11 s on 16 vCPUs (Intel Xeon).", "melt, quench and vibrations of the glass with PET-MAD, 6 runs (105 atoms): 949 to 1,960 s each on 4 vCPUs (AMD EPYC, Intel Xeon).", "r²SCAN relaxation of the glass in the DFT code, 6 runs (105 atoms): 133 to 322 s each on 16 vCPUs (AMD EPYC).", "levels of the glass in the DFT code, once with HSE06 and twice with dielectric-dependent PBE0, 6 runs (105 atoms): 443 to 688 s each on 16 vCPUs (AMD EPYC, Intel Xeon).", "melt and quench of the insulator on the channel with PET-MAD, 10 runs (292 atoms): 711 to 6,301 s each on 16 vCPUs (AMD EPYC, Intel Xeon).", "r²SCAN relaxation of the stack in the DFT code, 10 runs (382 atoms): 344 to 1,364 s each on 16 vCPUs (AMD EPYC, Intel Xeon)."]}